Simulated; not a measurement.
{"formula": "LaCoZn2", "space_group": "Cmcm", "property": "orbital make-up of the electronic states", "method": {"name": "r²SCAN, with Löwdin's projections of the states", "program": "our DFT code", "known_error": "In our tests on 61 crystals, our DFT code and VASP agreed within 0.05 eV on a centre and 1 point on a share nine times in ten, but another choice of orbitals often changes a share by 10 to 60% of itself, and typically moves a centre by 0.1 eV, or by 0.3 for an early metal's d and 0.7 for a metal's p."}, "notes": ["Our DFT code projects the states on free atoms' orbitals, made orthogonal by Löwdin's method, and our own script averages over energy, so counts and shares are approximate.", "A shell's centre is the mean energy of the middle 80% of its filled states, over all its element's atoms, and its marks are the means around their 10% and 90% points. Its count includes its share of the bonds, so a formally empty shell has one too.", "In our tests against measurement (in arXiv:1505.05245 and arXiv:2007.11150), r²SCAN put the d states of Zn and Cd 1.6 to 3.2 eV too high.", "Energies are from the Fermi level, and states are counted down to −12 eV, or −17 for La 5d and Zn 3d. A shell may have gaps between its marks, so its centre is a mean and needn't be a level. Weight in a distant band can pull a mark far out, and the centre too.", "Densities of states are of both spins, and are converged to about 5%, except beside narrow peaks and in dips. Those at the Fermi level are averaged over about 0.1 eV, so beside a steep edge they take in its tail.", "The rest of the states lies in shells that aren't named, such as most elements' outer s, or in no orbital, as between the atoms. Most metals' empty p shells aren't projected on, so their neighbours' counts and shares take in part of that weight.", "The d shell of La is wide enough to take in part of the neighbours' states, so its weight in the filled states and at the Fermi level can be too high.", "The f shell of La is empty in the free atom, so its count is mixed in from other states, and its weight in the filled states and at the Fermi level depends much on the projection.", "The remaining notes are on the crystal's structure and ground state.", "r²SCAN puts the magnetic metals Cr, Fe and Co too low in energy beside many of their compounds, so one that has been made can seem unstable, most of all where that element is among its competing phases.", "r²SCAN can give a metal moments that are too large, or that the real one lacks, and can choose the wrong order."], "caution": "The crystal's structure or ground state is in some doubt; see the notes after the results.", "structure": {"cell": {"a": 3.95, "b": 9.792, "c": 7.676}, "sites": [["La", "4c", 0, 0.0495, 0.25], ["Co", "4c", 0, 0.7941, 0.25], ["Zn", "8f", 0, 0.3331, 0.0485]], "relaxed_in": "r²SCAN", "starting_structure": "a calculated one from the Alexandria database"}, "values": {"filled_shells": {"La 5d": {"electrons_per_atom": 2.8, "centre_eV": -2.3, "lower_mark_eV": -5.7, "upper_mark_eV": -0.4}, "La 4f": {"electrons_per_atom": 0.3, "centre_eV": -1.31, "lower_mark_eV": -3.7, "upper_mark_eV": -0.2}, "Co 3d": {"electrons_per_atom": 8.0, "centre_eV": -1.78, "lower_mark_eV": -3.0, "upper_mark_eV": -0.6}, "Zn 3d": {"electrons_per_atom": 9.9, "centre_eV": -7.25, "lower_mark_eV": -7.5, "upper_mark_eV": -6.9}}, "states_at_the_fermi_level_per_eV_per_atom": 0.46, "mean_states_per_eV_per_atom_in_ranges_from_the_fermi_level": {"−1.5 to 0 eV": 0.9, "−0.3 to 0 eV": 0.57, "0 to 0.3 eV": 0.46, "0 to 1.5 eV": 0.55}, "shares_at_the_fermi_level_percent": {"Co 3d": 32, "La 5d": 29, "La 4f": 6, "Zn 3d": 1, "the rest": 32}, "states_at_the_fermi_level_per_eV_per_atom_of_its_element": {"La 5d": 0.54, "La 4f": 0.11, "Co 3d": 0.59, "Zn 3d": 0.009}}, "ground_state": {"method": "r²SCAN", "program": "our DFT code", "energy_above_hull_meV_per_atom": 91, "magnetic_order": "antiferromagnetic", "kind_of_order_is_decided_in_this_method": false}, "notes_on_the_results": {"notes": ["Within 1.5 eV of the Fermi level the density of states, per eV and atom and averaged over about 0.1 eV, is highest (1.34) at −1.40 eV. It stays above half of that from −2.73 to −0.23 eV, which reaches beyond those 1.5 eV. Within 1.5 eV of the Fermi level it is lowest (0.33) at +0.35 eV.", "The remaining notes are on the crystal's structure and ground state.", "The magnetic order is undecided, since the lowest states are too close to rank with confidence."]}, "run_times": {"this_property": ["Our DFT code, r²SCAN single point with density of states (16 atoms, 180 k-points, 1,071-point k-mesh for the density of states, spin-polarised): 76 s on 16 vCPUs (AMD EPYC)."]}}